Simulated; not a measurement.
{"series": "Fluorite oxides with 2 La on cation sites and 1 anion vacancy, in a cell of 32 formula units, as a (111) film at +3% strain", "what_changes": "the host", "about": "These values are gathered from the members' own records, and the series may have further members that aren't given here. A pair of members is compared in the methods that have both. The methods disagree on it if two put it in opposite orders, each by more than any stated margin, and it's otherwise too close to tell if one is within that margin. Signs are counted likewise. A percentage is null where the mean size is within the margin. Agreement between methods doesn't show that they're right.", "quantities": [{"quantity": "the monoclinic (P2₁/c) phase's energy over that of the polar phase in the film's named orientation, in meV per formula unit"}, {"quantity": "the tetragonal (P4₂/nmc) phase's energy over that of the polar phase in the film's named orientation, in meV per formula unit"}, {"quantity": "the best-oriented polar phase's energy over that of the polar phase in the film's named orientation, in meV per formula unit"}, {"quantity": "the polar phase's gap, in eV", "methods_and_checks": ["DFT, from structures that the learned potential PET-MAD proposed. Each semilocal functional has its own relaxations, and any other method is a single point on those of r²SCAN+rVV10. A film is a bulk cell, strained from its own composition's stress-free polar phase. The gap counts a defect's level. The nearest checks against measurements follow. The HSE06 gap, against a film of Hf0.5Zr0.5O2: 6% too high on 1 value (mark 10%). This met our marks."], "members": [{"member": "Hf0.5Zr0.5O2", "r²SCAN+rVV10": 3.99, "r²SCAN": 4.0, "PBEsol": 3.51, "LDA": 3.5, "HSE06": 5.06}, {"member": "HfO2", "note": "The polar phase isn't kept in r²SCAN.", "r²SCAN+rVV10": 4.06, "PBEsol": 3.58, "LDA": 3.56, "HSE06": 5.14}, {"member": "ZrO2", "note": "No value, as the polar phase distorted past our own limits for counting it as that phase, or changed its variant."}], "agreement": {"margin": 0.03, "all methods": {"on_each_member's_sign": {"agree": 2, "disagree": 0}, "on_each_pair's_order": {"agree": 1, "disagree": 0}}, "PBEsol against r²SCAN+rVV10": {"on_each_member's_sign": {"agree": 2, "disagree": 0}, "on_each_pair's_order": {"agree": 1, "disagree": 0}, "mean_difference": -0.48, "mean_absolute_difference_as_percent_of_the_mean_size": 11.9, "mean_absolute_difference_in_changes_between_members_as_percent_of_their_mean_size": 0.0}, "LDA against r²SCAN+rVV10": {"on_each_member's_sign": {"agree": 2, "disagree": 0}, "on_each_pair's_order": {"agree": 1, "disagree": 0}, "mean_difference": -0.495, "mean_absolute_difference_as_percent_of_the_mean_size": 12.3, "mean_absolute_difference_in_changes_between_members_as_percent_of_their_mean_size": 14.3}, "HSE06 against r²SCAN+rVV10": {"on_each_member's_sign": {"agree": 2, "disagree": 0}, "on_each_pair's_order": {"agree": 1, "disagree": 0}, "mean_difference": 1.07, "mean_absolute_difference_as_percent_of_the_mean_size": 26.7, "mean_absolute_difference_in_changes_between_members_as_percent_of_their_mean_size": 14.3}}}, {"quantity": "the barrier to uniform reversal across the cation planes, in meV per formula unit"}, {"quantity": "the barrier on the lowest free path found, in meV per formula unit"}, {"quantity": "the polarisation that reverses across the cation planes, in μC/cm²", "methods_and_checks": ["DFT, from structures that the learned potential PET-MAD proposed. Each semilocal functional has its own relaxations, and any other method is a single point on those of r²SCAN+rVV10. A film is a bulk cell, strained from its own composition's stress-free polar phase. The nearest checks against measurements follow, for r²SCAN+rVV10. The polarisation by the tetragonal route, against spontaneous ones inferred from Y-doped HfO2 films: 12% off on 3 values (mark 20%). This met our marks. That polarisation, against √3 times the remanent one of (111) HfO2 films with Ce, Y or Zr: 2.1 times as large on 5 values (mark 20%); the changes are 46% off; 2 of 2 go the right way. This missed our marks. A remanent value counts only the part of a film that is polar and switches."], "members": [{"member": "Hf0.5Zr0.5O2", "r²SCAN+rVV10": 72.9, "r²SCAN": 79.6, "PBEsol": 74.0, "LDA": 72.7}, {"member": "HfO2", "note": "The polar phase isn't kept in r²SCAN.", "r²SCAN+rVV10": 73.7, "PBEsol": 74.2, "LDA": 72.6}, {"member": "ZrO2", "note": "No value, as the polar phase distorted past our own limits for counting it as that phase, or changed its variant."}], "agreement": {"margin": 0.3, "all methods": {"on_each_member's_sign": {"agree": 2, "disagree": 0}, "on_each_pair's_order": {"agree": 0, "disagree": 0, "too_close_to_tell": 1}}, "PBEsol against r²SCAN+rVV10": {"on_each_member's_sign": {"agree": 2, "disagree": 0}, "on_each_pair's_order": {"agree": 0, "disagree": 0, "too_close_to_tell": 1}, "mean_difference": 0.8, "mean_absolute_difference_as_percent_of_the_mean_size": 1.1, "mean_absolute_difference_in_changes_between_members_as_percent_of_their_mean_size": 75.0}, "LDA against r²SCAN+rVV10": {"on_each_member's_sign": {"agree": 2, "disagree": 0}, "on_each_pair's_order": {"agree": 0, "disagree": 0, "too_close_to_tell": 1}, "mean_difference": -0.65, "mean_absolute_difference_as_percent_of_the_mean_size": 0.9, "mean_absolute_difference_in_changes_between_members_as_percent_of_their_mean_size": 112.5}}}]}